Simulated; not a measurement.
{"formula": "Ni2CoSe2", "space_group": "Ibam", "property": "band gap", "method": {"name": "HSE06, without phonons or spin–orbit coupling", "program": "dft", "known_error": "In our tests HSE06 left no gap in two magnets that are measured to have one of about 1 eV or more."}, "notes": ["The calculation keeps the crystal's symmetry, so it could miss a gap that needs orbitals or charges to order, or atoms to pair."], "caution": "Some of these results are doubtful; see the notes after them.", "structure": {"cell": {"a": 5.741, "b": 9.827, "c": 4.882}, "sites": [["Ni", "8j", 0.1331, 0.3892, 0], ["Co", "4a", 0, 0, 0.25], ["Se", "8j", 0.2367, 0.1428, 0]], "relaxed_in": "r²SCAN", "starting_structure": "a calculated one from the Alexandria database"}, "values": {"band_gap_eV": 0.0, "sizes_of_the_largest_moments_within_atomic_spheres_μB": {"Co": 1.76, "Ni": 0.99}}, "ground_state": {"method": "r²SCAN", "program": "dft", "energy_above_hull_meV_per_atom": 128, "band_gap_eV": 0.0, "magnetic_order": "antiferromagnetic"}, "notes_on_the_results": {"notes": ["HSE06's state is the lower of two that were found with the d or f orbitals filled differently, by 4 meV per atom.", "The moments change markedly in HSE06: one on Co is 1.76 μB, against 0.62 μB in r²SCAN.", "The remaining notes are on the crystal's structure and ground state.", "DFT often gives a metal weak moments that the real one lacks, so this one's may not be real."]}, "run_times": {"this_property": ["HSE06 single point with band energies, 2 runs (20 atoms, 64 k-points, bands at 10 k-points, spin-polarised): 85 s to 3.9 min each on 32 vCPUs (AMD EPYC).", "PBEsol+U single point, 5 runs (20 atoms, 12 k-points, spin-polarised): 13 to 37 s each on 4 vCPUs (AMD EPYC), summing to 2.0 min.", "PBEsol+U search for the lowest filling of the orbitals (20 atoms, 12 k-points, spin-polarised, light settings): 22 min on 4 vCPUs (AMD EPYC).", "Together these used 4.4 vCPU-hours."]}}